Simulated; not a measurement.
{"formula": "CsLiAmO3", "space_group": "Cmcm", "property": "relaxed structure and formation energy", "method": {"name": "r²SCAN", "program": "dft", "known_error": "On compounds of Pa to Cm in our tests, with or without rVV10, it missed over 50 measured formation enthalpies by 0.07 to 0.08 eV per atom and 147 volumes by 2.2% on average."}, "notes": ["DFT took every step of the relaxation. No distortion of lower symmetry was looked for, except any that an order of spins or orbitals brings, so the crystal may be unstable against one.", "The values with spin–orbit coupling rest on a further run, with no atom moved and the spins started along c. All the others leave it out. With Pa to Cm we haven't tested the coupling's effect on the formation energy against measurement, and it can differ much between functionals and between programs.", "The hull is built from a list of measured and predicted phases of these elements, in the same method. Most of those were relaxed by a learned potential and then loosely by DFT, which in a few left the potential's cell as it was.", "In our tests the cohesive energies of Th to Cm missed by up to 1 eV per atom.", "The density takes Am's mass number as 243.", "The states at the Fermi level are averaged over about 0.1 eV.", "A label such as O1 counts that element's sites, in the structure's order.", "Our list of phases has no other structure of this formula, so none was compared.", "Nearly all the compounds of Am from which the hull is built are copies of like elements' compounds, so a missing competing phase is likelier than usual.", "A partly filled 5f shell has several states in r²SCAN, and a calculation can end in one that is up to 0.1 eV per atom above the lowest, with another gap and another ranking of the magnetic orders. In our tests against measurement, r²SCAN bound trivalent americium too weakly, by about 0.8 eV for each Am atom, and tetravalent by 0.4. So it can make americium divalent where it really isn't.", "The moments on americium are the spins alone, without the orbital moment, which opposes the spin and is usually as large or larger. The real moments on americium, and their order, may be quite different, or they may vanish.", "Americium has no stable isotope, so this crystal is radioactive.", "r²SCAN can give a metal moments that are too large, or that the real one lacks, and can choose the wrong order."], "caution": "Some of these results are doubtful; see the notes after them.", "values": {"formation_energy_eV_per_atom": -2.424, "energy_above_hull_meV_per_atom": 0, "cohesive_energy_eV_per_atom": 4.6, "band_gap_eV": 0.0, "states_at_fermi_level_per_eV_per_atom": 0.3, "unenhanced_sommerfeld_coefficient_mJ_per_K2_per_mol_of_atoms": 0.71, "density_g_per_cm3": 6.96, "volume_Å3_per_atom": 17.13, "magnetic_order": "ferromagnetic", "kind_of_order_is_decided_in_this_method": false, "net_moment_μB_per_formula_unit": 5.0, "formation_energy_with_spin_orbit_eV_per_atom": -2.488, "band_gap_with_spin_orbit_eV": 0.0, "states_at_fermi_level_with_spin_orbit_per_eV_per_atom": 0.31, "dimensions_of_bonding": 3, "is_polar": false, "nearest_neighbours_Å": {"Li–O": 1.92, "Am–O": 2.24, "Cs–O": 3.2}, "neighbours": {"Cs": "8 O (2 at 3.20, 2 at 3.21 and 4 at 3.32 Å) [1 more O at 3.82 Å]", "Li": "4 O (2 at 1.92 and 2 at 2.00 Å) [LiO₄, with angles of 100, 125 and 135°]", "Am": "6 O (4 at 2.24 and 2 at 2.26 Å) [AmO₆ octahedron, angles 75 to 105°]", "O1": "2 Li at 2.00 Å (125° apart), 2 Am at 2.26 Å and 2 Cs at 3.21 Å", "O2": "1 Li at 1.92 Å, 2 Am at 2.24 Å and 3 Cs (1 at 3.20 and 2 at 3.32 Å)"}, "shortest_distances_of_other_pairs_Å": {"Li–Am": 2.9, "Cs–Li": 3.4, "Cs–Cs": 3.55, "Li–Li": 3.55, "Am–Am": 3.55}, "lowest_mixture_of_other_formulas": [{"formula": "Cs2AmO3", "space_group": "Cmc2_1", "share_of_atoms": 0.5, "formation_energy_eV_per_atom": -2.199, "structure_is_by_analogy": true}, {"formula": "AmO2", "space_group": "Fm-3m", "share_of_atoms": 0.25, "formation_energy_eV_per_atom": -3.092}, {"formula": "Li2O", "space_group": "Fm-3m", "share_of_atoms": 0.25, "formation_energy_eV_per_atom": -1.982, "structure_is_from": "the Materials Project"}], "energy_above_that_mixture_meV_per_atom": -56}, "structure": {"cell": {"a": 3.553, "b": 12.985, "c": 8.91}, "sites": [["Cs", "4c", 0, 0.2661, 0.25], ["Li", "4c", 0, 0.5426, 0.25], ["Am", "4a", 0, 0, 0], ["O", "4c", 0, 0.9718, 0.25], ["O", "8f", 0, 0.4006, 0.5509]], "relaxed_in": "r²SCAN", "before_relaxation": {"source": "a guess, made by putting other elements into another crystal's structure, with its cell estimated from like compounds, by learned potentials and a fit to DFT's volumes", "left_out_as_compressed": true, "compared_with": "the relaxed cell, which is over 3% larger"}}, "notes_on_the_results": {"notes": ["Through its 4 O, Li shares edges with 4 Am, and corners with 2 Li (Li–O–Li 125°). Through its 6 O, Am shares edges with 4 Li and 2 Am, and corners with 2 Am (Am–O–Am 161°). That count leaves out Cs.", "The formation energy is relative to bcc Cs, bcc Li, distorted double hcp Am (antiferromagnetic in r²SCAN, unlike the real metal) and O₂ molecules.", "The relaxed crystal is itself among the listed phases, one built by analogy with a form of CsLiCeO₃.", "The magnetic order is undecided, since the lowest states are too close to rank with confidence.", "r²SCAN puts the filled 5f levels of americium too high and the empty ones too low, which can close a gap, and then makes its magnetic order unreliable. Such salts are usually insulators, so the real crystal may well have a gap."]}, "run_times": {"relaxation_and_ground_state": ["r²SCAN single point, 5 runs (12 atoms, spin-polarised): from 54 s (81 k-points) to 1.7 min (160 k-points, light settings) on 4 vCPUs (Intel Xeon), summing to 6.3 min.", "r²SCAN single point, 14 runs (spin-polarised): from 9 s (24 atoms, 72 k-points, light settings) to 2.1 min (24 atoms, 240 k-points) on 16 vCPUs, summing to 12 min.", "r²SCAN relaxation, 3 runs (spin-polarised): from 59 s (24 atoms, 48 k-points, 7 steps) to 3.9 min (24 atoms, 48 k-points, 9 steps) on 16 vCPUs, summing to 7.7 min.", "r²SCAN single point with band energies, 3 runs (12 atoms, 480 k-points, spin-polarised): from 74 s (bands at 11 k-points) to 97 s (bands at 39 k-points) on 16 vCPUs (Intel Xeon), summing to 4.2 min.", "r²SCAN single point with density of states (12 atoms, 108 k-points, 864-point k-mesh for the density of states, spin-polarised): 44 s on 16 vCPUs (Intel Xeon).", "r²SCAN+SOC single point with density of states (12 atoms, 108 k-points, 864-point k-mesh for the density of states): 4.0 min on 16 vCPUs (Intel Xeon).", "Together these used 8.2 vCPU-hours."]}}